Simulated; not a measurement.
{"material": "amorphous Hf₅₀Al₁₈Si₁₈Zr₁₄ oxynitride with 44% N", "family": "amorphous high-κ oxides", "design": {"base": "Hf", "second": "Al", "second_percent": 18, "third": "Zr", "third_percent": 14, "fourth": "Si", "fourth_percent": 18, "nitrogen": 44}, "nominal_atomic_percent": {"Al": 7.02, "Hf": 19.49, "N": 26.85, "O": 34.17, "Si": 7.02, "Zr": 5.46}, "method": "One cell of this glass, which learned potentials quenched from the melt and DFT then relaxed. One cell's values scatter about the glass's. Springs kept the hot anions from pairing. So fast a quench leaves more disorder than a real glass has, and the composition may really crystallise or unmix. VASP then calculated the cells in r²SCAN+rVV10 at one k-point, without spin. A cell counts as relaxed if no force is over 0.15 eV/Å. A learned potential proposes how the ions follow a strain or a field, and directions in which it slides are pinned. That can leave one cell's modulus a fifth too high. The moduli are Voigt's averages, an upper bound. Neighbours are counted within 1.32 times the cation's usual distance to its three nearest anions, and their means are over the cations. The mean bond length averages each kind of bond's median. The formation energy is from the elements' crystals and molecules, whose runs had their own cutoff and k-meshes, with no correction. The electrons' responses are plain r²SCAN's. The spectrum is of independent electrons on a finer mesh, with the empty bands raised by HSE06's shift. Tauc's line is fitted where α is 30,000 to 200,000 per cm, and no gap is given where it ends well below the cells' lowest transitions. The index is at 633 nm, from ε∞ in a finite field, with that spectrum's dispersion.", "check_against_measurements": {"summary": "Against measurements on dense films and bulk glasses of oxides and oxynitrides, this method's mean error, and its root-mean-square error in a change, were: density 1% low and 5% (45 cases); Young's modulus 18% low and 21% (29 cases); index 1% high and 3% (34 cases); dielectric constant κ 3% low and 37% (76 cases); Tauc gap 13% low and 23% (31 cases, and 1 with no value). Over amorphous materials of all sorts, they were 1% high and 2% for 50 bond lengths, and 1% high and 13% for 53 coordination numbers. No formation energy or thermal conductivity was compared.", "properties": {"density": {"bar": "met", "least_change_taken_as_resolved": "12%"}, "Young's modulus": {"bar": "missed, with an error in a change of 21% (23% among films), against a bar of 11% and 64% for predicting no change", "least_change_taken_as_resolved": "26%"}, "refractive index": {"bar": "missed, with an error in a change of 4.1% among films, against a bar of 3.5% and 19% for predicting no change", "least_change_taken_as_resolved": "7%"}, "dielectric constant κ": {"bar": "missed, with an error in a change of 37% (45% among films), against a bar of 15% and 90% for predicting no change", "least_change_taken_as_resolved": "57%"}, "Tauc gap": {"bar": "missed, with an error in a change of 23%, against a bar of 9% and 39% for predicting no change", "least_change_taken_as_resolved": "26%"}, "mean bond length": {"bar": "missed, with an error in a change of 2.7% among films, against a bar of 2% and 22% for predicting no change", "least_change_taken_as_resolved": "4%"}, "mean coordination number": {"bar": "missed, with an error in a change of 13% (15% among films), against a bar of 10% and 69% for predicting no change", "least_change_taken_as_resolved": "17%"}}}, "atoms_in_the_cell": {"Al": 7, "Hf": 19, "N": 27, "O": 34, "Si": 7, "Zr": 6}, "density_g_per_cm3": 7.536, "youngs_modulus_gpa": 184.0, "mean_coordination": 5.667, "mean_bond_length_angstrom": 2.057, "formation_energy_ev_per_atom": -2.604, "static_dielectric_constant": 21.364, "refractive_index": 2.314, "tauc_gap_ev": 3.742, "bulk_modulus_gpa": 143.157, "shear_modulus_gpa": 71.552, "electronic_dielectric_constant": 5.105, "hse06_gap_between_levels_at_gamma_ev": 3.764, "failures": [], "structure_from_the_learned_potential": {"cubic_cell_side_angstrom": 10.517, "positions_angstrom": {"Al": [[8.084, 8.586, 8.389], [4.869, 1.901, 1.153], [7.675, 7.796, 5.729], [4.145, 0.425, 9.319], [1.984, 1.264, 0.082], [2.849, 8.401, 4.673], [5.198, 5.806, 5.449]], "Hf": [[6.536, 9.957, 0.214], [1.173, 3.599, 2.489], [0.919, 7.188, 0.208], [8.388, 2.701, 2.188], [2.04, 9.852, 2.111], [7.011, 3.529, 5.155], [8.954, 9.124, 2.938], [5.581, 8.041, 3.096], [9.841, 3.831, 10.147], [2.57, 4.355, 10.152], [8.295, 7.15, 0.379], [4.963, 8.888, 7.108], [6.696, 1.601, 8.243], [4.771, 7.452, 10.242], [9.259, 0.278, 6.725], [1.475, 2.289, 7.557], [2.902, 6.412, 7.557], [6.199, 5.178, 2.289], [6.85, 5.764, 8.274]], "N": [[0.028, 8.888, 6.834], [5.913, 7.475, 5.154], [3.088, 8.379, 6.551], [4.254, 3.341, 0.102], [9.239, 7.677, 4.572], [2.475, 1.105, 6.158], [2.7, 6.693, 3.949], [2.535, 3.778, 4.169], [1.308, 9.286, 4.157], [4.994, 2.311, 5.32], [5.362, 4.55, 4.061], [8.232, 6.95, 7.318], [9.563, 10.323, 4.749], [4.598, 6.477, 1.907], [6.712, 3.518, 1.153], [6.785, 8.035, 9.621], [7.932, 2.053, 6.71], [9.972, 7.3, 1.716], [9.599, 8.278, 9.581], [4.981, 0.725, 7.633], [1.33, 9.976, 10.507], [7.348, 6.894, 2.297], [10.501, 2.047, 6.085], [4.087, 9.13, 9.067], [1.152, 5.962, 6.362], [1.173, 2.887, 0.251], [1.956, 5.351, 1.456]], "O": [[6.525, 3.55, 8.868], [3.233, 6.228, 9.631], [5.674, 1.152, 10.015], [7.937, 0.022, 8.96], [1.928, 1.305, 2.664], [8.409, 5.44, 9.774], [8.23, 9.467, 1.042], [10.381, 10.234, 2.016], [6.995, 9.526, 3.518], [5.844, 5.579, 10.177], [7.41, 1.926, 3.861], [6.281, 4.872, 6.546], [9.944, 3.448, 8.142], [4.475, 2.235, 2.874], [0.122, 0.594, 8.349], [9.683, 4.325, 1.625], [5.248, 8.867, 1.153], [3.554, 0.685, 0.699], [0.494, 5.506, 9.619], [7.909, 4.426, 3.447], [3.582, 5.406, 5.973], [7.558, 9.351, 6.753], [9.02, 1.947, 0.346], [2.438, 7.889, 1.411], [1.49, 7.649, 8.669], [2.414, 3.976, 8.119], [5.092, 6.867, 7.868], [6.194, 0.786, 1.784], [2.563, 1.123, 8.887], [4.865, 10.245, 5.39], [3.842, 9.212, 3.328], [10.17, 2.4, 3.256], [8.809, 4.354, 5.835], [0.531, 5.126, 3.891]], "Si": [[4.171, 3.296, 4.135], [10.469, 8.844, 5.133], [4.181, 1.067, 6.164], [5.794, 3.926, 10.313], [2.938, 6.481, 2.281], [9.322, 3.1, 6.662], [2.017, 5.378, 4.886]], "Zr": [[1.751, 9.573, 8.108], [10.342, 6.779, 7.644], [5.802, 0.742, 3.787], [0.825, 1.067, 4.426], [9.364, 5.976, 3.229], [9.843, 10.345, 10.407]]}}, "structure_relaxed_by_dft": {"cubic_cell_side_angstrom": 10.495, "positions_angstrom": {"Al": [[8.071, 8.579, 8.368], [4.916, 1.908, 1.154], [7.659, 7.797, 5.703], [4.14, 0.425, 9.324], [2.0, 1.275, 0.12], [2.859, 8.389, 4.663], [5.161, 5.79, 5.436]], "Hf": [[6.551, 9.944, 0.2], [1.149, 3.585, 2.468], [0.939, 7.18, 0.188], [8.365, 2.666, 2.195], [2.053, 9.827, 2.101], [6.993, 3.53, 5.147], [8.948, 9.103, 2.928], [5.574, 8.019, 3.087], [9.788, 3.839, 10.125], [2.556, 4.353, 10.131], [8.285, 7.159, 0.38], [4.968, 8.861, 7.085], [6.679, 1.59, 8.225], [4.752, 7.442, 10.235], [9.247, 0.285, 6.708], [1.46, 2.292, 7.568], [2.895, 6.394, 7.56], [6.168, 5.149, 2.262], [6.821, 5.772, 8.252]], "N": [[0.04, 8.875, 6.819], [5.885, 7.459, 5.154], [3.088, 8.36, 6.532], [4.238, 3.332, 0.103], [9.232, 7.666, 4.56], [2.456, 1.056, 6.179], [2.694, 6.678, 3.949], [2.501, 3.736, 4.174], [1.325, 9.274, 4.141], [4.969, 2.298, 5.321], [5.324, 4.536, 4.045], [8.202, 6.956, 7.3], [9.562, 10.309, 4.736], [4.584, 6.47, 1.899], [6.672, 3.465, 1.145], [6.761, 8.02, 9.581], [7.917, 2.07, 6.699], [9.964, 7.281, 1.702], [9.592, 8.274, 9.545], [4.971, 0.701, 7.629], [1.357, 9.941, 10.479], [7.335, 6.88, 2.29], [10.488, 2.056, 6.067], [4.025, 9.107, 9.032], [1.141, 5.943, 6.344], [1.159, 2.891, 0.259], [1.941, 5.341, 1.451]], "O": [[6.503, 3.552, 8.829], [3.198, 6.234, 9.638], [5.676, 1.163, 9.998], [7.923, 0.013, 8.935], [1.905, 1.33, 2.61], [8.389, 5.437, 9.737], [8.225, 9.416, 1.039], [10.364, 10.212, 2.007], [6.991, 9.495, 3.526], [5.83, 5.565, 10.178], [7.388, 1.919, 3.874], [6.261, 4.88, 6.523], [9.945, 3.438, 8.121], [4.473, 2.22, 2.868], [0.137, 0.593, 8.331], [9.644, 4.317, 1.624], [5.259, 8.854, 1.143], [3.58, 0.681, 0.709], [0.49, 5.494, 9.598], [7.861, 4.407, 3.421], [3.554, 5.377, 5.967], [7.534, 9.353, 6.725], [8.988, 1.948, 0.325], [2.444, 7.876, 1.413], [1.487, 7.626, 8.633], [2.404, 3.987, 8.107], [5.05, 6.84, 7.875], [6.234, 0.779, 1.791], [2.573, 1.148, 8.893], [4.851, 10.206, 5.385], [3.85, 9.207, 3.309], [10.13, 2.393, 3.249], [8.79, 4.369, 5.816], [0.526, 5.108, 3.885]], "Si": [[4.145, 3.273, 4.136], [10.462, 8.831, 5.122], [4.166, 1.052, 6.167], [5.779, 3.908, 10.276], [2.924, 6.463, 2.282], [9.311, 3.106, 6.639], [2.006, 5.355, 4.88]], "Zr": [[1.792, 9.557, 8.092], [10.303, 6.764, 7.618], [5.79, 0.724, 3.787], [0.845, 1.084, 4.418], [9.338, 5.953, 3.227], [9.845, 10.319, 10.378]]}}, "run_times": ["melt and quench on the learned potential PET-MAD-S 1.6 (with VASP's single points, to correct its pressure), 6 runs (100 to 103 atoms): 6,364 to 9,401 s each on 4 vCPUs (AMD EPYC).", "r²SCAN+rVV10 relaxation in VASP, 6 runs (100 to 103 atoms): 352 to 810 s each on 16 vCPUs (AMD EPYC, Intel Xeon).", "r²SCAN response to a field in VASP, 4 runs (100 atoms): 1,444 to 1,618 s each on 16 vCPUs (AMD EPYC).", "r²SCAN+rVV10 force constants in VASP, 4 runs (100 atoms): 564 to 887 s each on 16 vCPUs (AMD EPYC, Intel Xeon).", "r²SCAN+rVV10 elastic constants in VASP, 6 runs (100 to 103 atoms): 844 to 1,278 s each on 16 vCPUs (AMD EPYC, Intel Xeon).", "HSE06 levels in VASP, 4 runs (100 atoms): 201 to 296 s each on 16 vCPUs (AMD EPYC).", "r²SCAN optical spectrum in VASP, 4 runs (100 atoms): 630 to 941 s each on 16 vCPUs (AMD EPYC, Intel Xeon)."]}